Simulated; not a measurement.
{"formula": "La2GeI2", "space_group": "R-3m", "property": "band gap", "method": {"name": "HSE06, without phonons or spin–orbit coupling, but for the values that name the coupling", "program": "dft"}, "notes": ["The change that spin–orbit coupling makes to the gap is from HSE06 made self-consistent with it.", "In our tests on 16 gaps under 4 eV, HSE06 with the coupling was 0.2 eV narrower than measured on average, and it can be 1 eV narrower in an ionic crystal.", "Coordinates of k are in the reciprocal axes of the conventional cell."], "values": {"band_gap_eV": 0.7, "gap_type": "indirect", "valence_top_at": "Γ", "conduction_bottom_at": "zone-boundary point k = (0.5, 0, 0.5)", "least_direct_gap_eV": 0.76, "least_direct_gap_at": "zone-boundary point k = (0.5, 0, 0.5)", "band_gap_with_spin_orbit_eV": 0.6, "least_direct_gap_with_spin_orbit_eV": 0.74}, "structure": {"cell": {"a": 4.47, "c": 32.493}, "sites": [["La", "6c", 0, 0, 0.3851], ["Ge", "3a", 0, 0, 0], ["I", "6c", 0, 0, 0.2183]], "relaxed_in": "r²SCAN+rVV10", "starting_structure": "a measured one from the Crystallography Open Database"}, "ground_state": {"method": "r²SCAN+rVV10", "program": "dft", "energy_above_hull_meV_per_atom": 0, "band_gap_eV": 0.59, "band_gap_with_spin_orbit_eV": 0.51, "magnetic_order": "none"}, "notes_on_the_results": {"on_the_method": {"known_error": "In our tests on 27 semiconductors to which it gave under 1 eV, HSE06 missed the measured gap by 0.2 eV on average."}}, "run_times": {"this_property": ["HSE06 single point with band energies, 2 runs (5 atoms): 7 s (25 k-points, bands at 1 k-point) and 21 s (100 k-points, bands at 3 k-points) on 16 vCPUs (AMD EPYC).", "HSE06+SOC single point with band energies (5 atoms, 25 k-points, bands at 1 k-point): 35 s on 16 vCPUs (AMD EPYC).", "Together these used 17 vCPU-minutes."]}}